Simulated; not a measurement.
{"formula": "Pd2GeAs", "space_group": "Pmc2_1", "property": "optical response and colour of a metal", "method": {"name": "r²SCAN", "program": "dft", "known_error": "In our tests on 21 metals, its reflectance near 633 nm missed the measured one by 4 percentage points in the median, but by 19 to 28 in copper, TiN and AuAl₂, and in an earlier test by 38 in VN."}, "notes": ["The spectrum is that of independent particles, without local fields or spin–orbit coupling. The free electrons' damping isn't calculated, but taken as 0.1 eV. The transitions between bands are smeared by 0.1 eV, and their lifetimes, which would smooth peaks and dips, are left out.", "A reflectance is a flat surface's at normal incidence, and the colour is that of its mirror reflection in daylight. They and ε are means over polarisations. The film is free-standing and has that mean ε, and the sunlight is AM1.5G. The sphere is far smaller than the wavelength, and a value for a range is a mean over photon energy.", "The lowest plasmon is taken as the first energy at which ε₁ rises through zero with an ε₂ under 2, or under 5 if that zero is sharp. The strongest peak of energy loss can lie far higher. Over 8 eV ε₁ often grazes zero, so the plasmon can be many eV wide, and another zero could have counted. Its energy hasn't been tested against measurement."], "structure": {"cell": {"a": 3.702, "b": 6.296, "c": 5.724}, "sites": [["Pd", "2a", 0, 0.0558, 0], ["Pd", "2b", 0.5, 0.4472, 0.0119], ["Ge", "2a", 0, 0.3327, 0.3166], ["As", "2b", 0.5, 0.1696, 0.699]], "relaxed_in": "r²SCAN", "starting_structure": "a calculated one from the Open Quantum Materials Database"}, "values": {"unscreened_plasma_energy_of_free_electrons_eV": 4.87, "least_unscreened_plasma_energy_over_polarisations_eV": 4.45, "polarisation_of_plasmon_and_onset": "along a", "lowest_plasmon_eV": 17.88, "interband_onset_eV": null, "reflectance_percent": {"450 nm": 51, "550 nm": 55, "633 nm": 57, "650 nm": 57}, "permittivity_at_633_nm": {"ε1": -4.4, "ε2": 18}, "interband_ε2": {"0.5 eV": 83, "0.75 eV": 62, "1 eV": 40, "1.25 eV": 34, "1.5 eV": 22, "2 eV": 17, "3 eV": 14, "5 eV": 8.2}, "plasmonic_quality_−ε1/ε2_at_633_nm": 0.24, "colour_CIELAB": {"L*": 79, "a*": 0, "b*": 3, "C*": 3}, "sunlight_absorbed_by_an_opaque_piece_percent": 37, "daylight_through_a_10_nm_film_percent": 26, "width_of_hyperbolic_range_eV": 0.0, "absorption_of_a_small_sphere_in_water_um2_per_um3": {"400 to 700 nm": 16, "700 to 1350 nm": 4.9}, "mean_interband_ε2_from_800_to_2500_nm": 46}, "ground_state": {"method": "r²SCAN", "program": "dft", "energy_above_hull_meV_per_atom": 82, "magnetic_order": "none"}, "notes_on_the_results": {"notes": ["The free electrons' plasma energy is 4.87 eV (5.5 along a, 4.6 along b and 4.4 along c). The plasmon is given for light polarised along a, where the crystal conducts best. That polarisation's ε₁ first rises through zero at 9.40 eV, but with an ε₂ of 2.4 that is too damped to count as a plasmon. With such a loss a zero counts only if its width is under a fifth of its energy, and this one's width is 2.48 eV. The lowest zero that is sharp, or has little loss, is the plasmon at 17.88 eV.", "For light polarised along a, the ε₂ of the transitions between bands is already over 1 at 0.3 eV, the lowest energy that is looked at, so no onset is given. A clear window, in which it stays under 1 just above the plasmon, is looked for only where the plasmon lies under 5 eV.", "At 633 nm, by axis, ε is −11 + 20i along a, −1.5 + 17i along b and −0.61 + 16i along c. Depending on the polarisation, it reflects 66% along a, 53% along b and 51% along c, a contrast of 15 points.", "The absorption of a small sphere of it in water has no strong, clear peak between 0.5 and 5 eV, but rises to 62 μm² per μm³ by 5 eV. The sphere's plasmon needs ε₁ near −3.5 and a small ε₂.", "From 2.02 eV to 2.88 eV, ε₁ is negative for one polarisation and positive for another, and that is the widest of several such stretches. But to count as hyperbolic it has to be larger in size than ε₂ in both, and no such range is 0.05 eV wide. Within that stretch it comes nearest at 2.60 eV, where ε is −7.6 + 12i along a, −0.52 + 15i along b and 1.5 + 17i along c."]}, "run_times": {"this_property": ["r²SCAN single point with independent-particle optics (8 atoms, 450 k-points, 225-point k-mesh for the optics, 128 bands, k·p interpolation between the k-points): 50 s on 4 vCPUs (AMD EPYC)."]}}